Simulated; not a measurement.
{"formula": "Zn(N3)2", "space_group": "P2_1/c", "property": "orbital make-up of the electronic states", "method": {"name": "r²SCAN+rVV10, with Löwdin's projections of the states", "program": "our DFT code", "known_error": "In our tests on 61 crystals, our DFT code and VASP agreed within 0.05 eV on a centre and 1 point on a share nine times in ten, but another choice of orbitals often changes a share by 10 to 60% of itself, and typically moves a centre by 0.1 eV, or by 0.3 for an early metal's d and 0.7 for a metal's p."}, "notes": ["Our DFT code projects the states on free atoms' orbitals, made orthogonal by Löwdin's method, and our own script averages over energy, so counts and shares are approximate.", "A shell's centre is the mean energy of the middle 80% of its filled states, over all its element's atoms, and its marks are the means around their 10% and 90% points. Its count includes its share of the bonds, so a formally empty shell has one too.", "What a shell has below the lowest energy that is counted, as in the 2s bands of N, O and F, is left out, so its count can be short.", "In our tests against measurement (in arXiv:1505.05245 and arXiv:2007.11150), r²SCAN put the d states of Zn and Cd 1.6 to 3.2 eV too high.", "Energies are from the valence-band top, and states are counted down to −12 eV, or −17 for Zn 3d. A shell may have gaps between its marks, so its centre is a mean and needn't be a level. Weight in a distant band can pull a mark far out, and the centre too.", "The shares of the highest filled and the lowest empty state are means over any states that are degenerate with them. Those within 0.3 eV can differ, since a flatter band nearby can outweigh that state.", "The rest of the states lies in shells that aren't named, such as most elements' outer s, or in no orbital, as between the atoms. Most metals' empty p shells aren't projected on, so their neighbours' counts and shares take in part of that weight.", "The remaining notes are on the crystal's structure and ground state.", "r²SCAN makes azides too stable beside N₂. So an azide can seem stable though the real one would release energy by giving off N₂.", "The gap in r²SCAN+rVV10 is typically 20 to 30% too narrow, by our tests."], "values": {"filled_shells": {"Zn 3d": {"electrons_per_atom": 9.9, "centre_eV": -5.11, "lower_mark_eV": -6.9, "upper_mark_eV": -3.7}, "N 2p": {"electrons_per_atom": 3.3, "centre_eV": -4.63, "lower_mark_eV": -7.9, "upper_mark_eV": -0.5}}, "shares_within_0.3_eV_of_the_valence_band_top_percent": {"N 2p": 93, "Zn 3d": 5, "the rest": 1}, "shares_within_0.3_eV_of_the_conduction_band_bottom_percent": {"N 2p": 77, "the rest": 23}, "shares_of_the_highest_filled_state_percent": {"N 2p": 92, "Zn 3d": 7, "the rest": 1}, "shares_of_the_lowest_empty_state_percent": {"N 2p": 79, "the rest": 21}}, "structure": {"cell": {"a": 3.434, "b": 16.054, "c": 7.274, "beta": 111.31}, "sites": [["Zn", "4e", 0.0559, 0.0847, 0.1026], ["N", "4e", 0.1604, 0.5378, 0.6741], ["N", "4e", 0.1965, 0.74, 0.6392], ["N", "4e", 0.2962, 0.7016, 0.2325], ["N", "4e", 0.3633, 0.0961, 0.5355], ["N", "4e", 0.3938, 0.6386, 0.3318], ["N", "4e", 0.4065, 0.5677, 0.8234]], "relaxed_in": "r²SCAN+rVV10", "starting_structure": "a calculated one from the Materials Project"}, "ground_state": {"method": "r²SCAN+rVV10", "program": "our DFT code", "energy_above_hull_meV_per_atom": 405, "magnetic_order": "none"}, "run_times": {"this_property": ["Our DFT code, r²SCAN+rVV10 single point with density of states (28 atoms, 96 k-points, 512-point k-mesh for the density of states): 1.7 min on 16 vCPUs (AMD EPYC)."]}}